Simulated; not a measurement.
{"formula": "CsH3", "space_group": "Cmcm", "property": "Bader charges", "method": {"name": "r²SCAN, with Bader's analysis of the density", "program": "our DFT code", "known_error": "In our tests on over 100 crystals, our DFT code's and VASP's mean charges of an element differed by 0.01 e in the median, and by about 0.3 e at most, in perchlorates, where our DFT code's match a calculation with all the electrons."}, "notes": ["Sites are numbered by element in the order of the structure's list, and are given only where an element's atoms differ by 0.05 e or more.", "A Bader charge is not an oxidation state: in a salt it's usually smaller, and in an alloy it also counts how the atoms share the space.", "Our own script averages the atoms' charges, and gives any maximum of the density on a bond between two like atoms of a non-metal or metalloid to those atoms.", "The remaining notes are on the crystal's structure and ground state.", "The gap in r²SCAN is typically 20 to 30% too narrow, by our tests."], "structure": {"cell": {"a": 5.11, "b": 10.431, "c": 6.196}, "sites": [["Cs", "4c", 0, 0.1525, 0.25], ["H", "4c", 0, 0.8347, 0.25], ["H", "8g", 0.0739, 0.4411, 0.25]], "relaxed_in": "r²SCAN", "starting_structure": "a calculated one from the Alexandria database"}, "values": {"mean_charges_e": {"Cs": 0.79, "H": -0.26}, "charges_of_unlike_sites_e": {"H1": -0.74, "H2": -0.03}, "mean_basin_volumes_Å3": {"Cs": 42.0, "H": 13.0}}, "ground_state": {"method": "r²SCAN", "program": "our DFT code", "energy_above_hull_meV_per_atom": 19, "magnetic_order": "none"}, "run_times": {"this_property": ["Our DFT code, r²SCAN single point with Bader charges (8 atoms, 240 k-points): 9 s on 4 vCPUs (Intel Xeon)."]}}